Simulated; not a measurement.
{"formula": "SrCu6Al", "space_group": "Immm", "property": "Bader charges", "method": {"name": "r²SCAN, with Bader's analysis of the density", "program": "our DFT code", "known_error": "In our tests on over 100 crystals, our DFT code's and VASP's mean charges of an element differed by 0.01 e in the median, and by about 0.3 e at most, in perchlorates, where our DFT code's match a calculation with all the electrons."}, "notes": ["Sites are numbered by element in the order of the structure's list, and are given only where an element's atoms differ by 0.05 e or more.", "A Bader charge is not an oxidation state: in a salt it's usually smaller, and in an alloy it also counts how the atoms share the space.", "Our own script averages the atoms' charges, and gives any maximum of the density on a bond between two like atoms of a non-metal or metalloid to those atoms.", "Electrons between the atoms, as in an electride, count as an atom's unless the density has a maximum there."], "values": {"mean_charges_e": {"Sr": 1.42, "Cu": -0.48, "Al": 1.46}, "charges_of_unlike_sites_e": {"Cu1": -0.52, "Cu2": -0.46}, "mean_basin_volumes_Å3": {"Sr": 19.5, "Cu": 16.9, "Al": 9.6}}, "structure": {"cell": {"a": 4.206, "b": 5.882, "c": 10.546}, "sites": [["Sr", "2a", 0, 0, 0], ["Cu", "4j", 0.5, 0, 0.369], ["Cu", "8l", 0, 0.2105, 0.3007], ["Al", "2c", 0.5, 0.5, 0]], "relaxed_in": "r²SCAN", "starting_structure": "a calculated one from the Alexandria database"}, "ground_state": {"method": "r²SCAN", "program": "our DFT code", "energy_above_hull_meV_per_atom": 68, "magnetic_order": "none"}, "run_times": {"this_property": ["Our DFT code, r²SCAN single point with Bader charges (8 atoms, 768 k-points): 38 s on 4 vCPUs (Intel Xeon)."]}}